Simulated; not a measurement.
{"formula": "V2MnFe", "space_group": "Fm-3m", "property": "relaxed structure and formation energy", "method": {"name": "r²SCAN", "program": "dft", "known_error": "On magnetic metals in our tests, it missed measured formation enthalpies by 0.08 eV per atom and volumes by 2% on average. Its competing phases and elements may have used any of our builds. Put on one zero, their energies agreed within 0.13 meV per atom in nine of ten, but about one magnetic run in fifty ended in another state."}, "notes": ["A learned potential took the relaxation's first steps, and DFT finished it. No distortion of lower symmetry was looked for, except any that an order of spins or orbitals brings, so the crystal may be unstable against one.", "The hull is built from a list of measured and predicted phases of these elements, in the same method. Most of those were relaxed by a learned potential and then loosely by DFT, which in a few left the potential's cell as it was.", "In our tests the cohesive energies of 22 transition metals missed by 0.4 eV per atom on average, and a compound carries its elements' errors in proportion.", "The states at the Fermi level are averaged over about 0.1 eV.", "The formation energy is relative to bcc V, antiferromagnetic δ-Mn (lower in r²SCAN than its usual form) and ferromagnetic bcc Fe.", "Our list of phases has no other structure of this formula, so none was compared.", "The relaxed crystal is itself among the listed phases, one from the Materials Project.", "r²SCAN puts the magnetic metals Cr, Fe and Co too low in energy beside many of their compounds, so one that has been made can seem unstable, most of all where that element is among its competing phases. In our tests, the formation energies of CoSb, Co₂P, Zr₂Co, HfCo₂, FeGe, FeSi and Cr₃Si lay about 0.1 to 0.2 eV per atom above measured ones, but those of Pt's alloys with Cr or Fe (CrPt₃, FePt, FePt₃ and Fe₃Pt) lay about as far below.", "r²SCAN can give a metal moments that are too large, or that the real one lacks, and can choose the wrong order.", "r²SCAN's large moments on V made several metals' volumes over 5% too large in our tests."], "structure": {"cell": {"a": 5.961}, "sites": [["V", "8c", 0.25, 0.25, 0.25], ["Mn", "4a", 0, 0, 0], ["Fe", "4b", 0.5, 0.5, 0.5]], "relaxed_in": "r²SCAN", "before_relaxation": {"source": "a calculated one from the Materials Project", "space_group": "Fm-3m", "cell": {"a": 5.754}, "sites": [["V", "8c", 0.25, 0.25, 0.25], ["Mn", "4a", 0, 0, 0], ["Fe", "4b", 0.5, 0.5, 0.5]]}}, "values": {"formation_energy_eV_per_atom": -0.152, "energy_above_hull_meV_per_atom": 15, "cohesive_energy_eV_per_atom": 4.46, "band_gap_eV": 0.0, "states_at_fermi_level_per_eV_per_atom": 0.4, "unenhanced_sommerfeld_coefficient_mJ_per_K2_per_mol_of_atoms": 0.95, "density_g_per_cm3": 6.67, "volume_Å3_per_atom": 13.24, "magnetic_order": "ferrimagnetic", "kind_of_order_is_decided_in_this_method": true, "net_moment_μB_per_formula_unit": 1.0, "dimensions_of_bonding": 3, "is_polar": false, "nearest_neighbours_Å": {"V–Fe": 2.58, "V–Mn": 2.58}, "neighbours": {"V": "4 Fe at 2.58 Å, 4 Mn at 2.58 Å and 6 V at 2.98 Å", "Mn": "8 V at 2.58 Å and 6 Fe at 2.98 Å", "Fe": "8 V at 2.58 Å and 6 Mn at 2.98 Å"}, "lowest_mixture_of_other_formulas": [{"formula": "VMn", "space_group": "Pm-3m", "share_of_atoms": 0.5, "formation_energy_eV_per_atom": -0.224, "structure_is_from": "the Materials Project"}, {"formula": "VFe2", "space_group": "I4/mmm", "share_of_atoms": 0.3, "formation_energy_eV_per_atom": -0.127, "structure_is_by_analogy": true}, {"formula": "V3Fe", "space_group": "P4/mmm", "share_of_atoms": 0.2, "formation_energy_eV_per_atom": -0.085, "structure_is_by_analogy": true}], "energy_above_that_mixture_meV_per_atom": 15}, "run_times": {"relaxation_and_ground_state": ["The learned potential PET-OMat, first guess at the structure, which DFT may not use (4 atoms): 8 s on 4 vCPUs (Intel Xeon).", "r²SCAN single point (4 atoms, 6×6×6 k-mesh, spin-polarised): 8 s on 4 vCPUs (AMD EPYC).", "r²SCAN relaxation, 3 runs (4 atoms): from 6 s (9×9×9 k-mesh, 5 steps) to 13 s (17×17×17 k-mesh, 4 steps) on 4 vCPUs (AMD EPYC), summing to 31 s.", "r²SCAN relaxation (4 atoms, 16×16×16 k-mesh, spin-polarised, 5 steps): 9 s on 16 vCPUs (AMD EPYC).", "r²SCAN single point, 11 runs (light settings): from 5 s (4 atoms, 1,024 k-points) to 23 s (8 atoms, 512 k-points, spin-polarised) on 4 vCPUs (AMD EPYC), summing to 2.3 min.", "r²SCAN single point with band energies (4 atoms, 16×16×16 k-mesh, bands at 145 k-points, spin-polarised): 15 s on 4 vCPUs (AMD EPYC).", "Together these used 16 vCPU-minutes."]}}